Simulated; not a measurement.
{"material": "amorphous Ta₃₅Ti₇Te₅₈ oxide", "nominal_atomic_percent": {"O": 68.5, "Ta": 11.02, "Te": 18.27, "Ti": 2.2}, "how_its_cells_were_made": "The learned potential PET-MAD-S 1.6 cooled 6 melts of about 100 atoms (starting temperature 3600 to 4400 K) at 78 to 96 K/ps, with its pressure corrected to DFT's, to 45% of their starting temperature, and then to 300 K in a few ps. VASP, in r²SCAN+rVV10 without spin, then relaxed each glass's atoms and volume at 0 K. Springs kept the hot anions from pairing. So fast a quench leaves more disorder than a real glass has, and the composition may really crystallise or unmix.", "cell": "Number 3 of 6. One cell's values scatter about the glass's.", "atoms_in_the_cell": {"O": 70, "Ta": 12, "Te": 18, "Ti": 2}, "structure": {"method": "A learned potential's quench, last relaxed in r²SCAN+rVV10 by our DFT code.", "cubic_cell_side_angstrom": 11.45, "positions_angstrom": {"O": [[2.17, 2.62, 2.31], [8.6, 1.84, 4.08], [10.87, 6.37, 1.43], [9.99, 8.08, 8.97], [6.21, 1.43, 9.95], [7.29, 1.6, 6.42], [5.86, 2.43, 3.53], [10.62, 2.4, 8.83], [11.43, 1.89, 4.36], [10.66, 6.7, 4.07], [2.51, 9.14, 0.13], [10.7, 6.34, 6.74], [8.42, 0.68, 0.3], [8.56, 11.35, 8.43], [3.22, 10.65, 6.1], [6.11, 2.19, 0.83], [1.74, 6.11, 5.28], [10.5, 1.53, 2.05], [3.29, 3.92, 4.49], [0.72, 7.44, 10.56], [5.88, 11.14, 7.34], [6.31, 4.58, 0.04], [1.55, 7.77, 2.08], [4.63, 10.99, 11.23], [6.64, 11.06, 1.94], [4.86, 9.03, 9.07], [10.18, 9.0, 6.39], [8.26, 6.22, 8.4], [4.22, 1.81, 5.52], [6.26, 3.82, 6.01], [3.35, 11.3, 8.8], [9.74, 0.69, 6.11], [1.02, 4.45, 9.49], [9.7, 4.38, 4.82], [8.31, 6.54, 5.52], [3.98, 4.26, 9.9], [11.15, 3.73, 1.07], [9.23, 8.22, 2.14], [2.41, 0.9, 4.09], [7.5, 8.4, 6.95], [0.08, 9.17, 4.02], [1.44, 1.55, 9.85], [6.41, 8.06, 4.31], [6.89, 10.03, 10.79], [8.52, 6.21, 11.44], [7.45, 4.29, 3.92], [5.63, 6.12, 8.69], [3.87, 4.12, 7.22], [8.31, 3.31, 1.63], [3.82, 2.07, 11.0], [4.25, 6.56, 4.13], [4.57, 9.27, 2.64], [6.29, 5.71, 2.4], [0.66, 4.37, 3.73], [4.76, 8.6, 6.47], [1.13, 9.0, 8.15], [3.54, 6.9, 10.25], [0.62, 10.93, 5.82], [4.22, 0.59, 2.51], [6.74, 8.17, 1.49], [6.74, 7.5, 10.47], [8.87, 4.23, 9.94], [1.67, 5.43, 0.45], [8.86, 3.66, 7.08], [6.55, 3.81, 9.09], [11.44, 9.64, 1.41], [4.45, 3.74, 2.07], [4.02, 6.95, 1.45], [0.38, 3.88, 6.65], [1.78, 0.1, 0.57]], "Ta": [[9.27, 7.39, 7.26], [4.42, 10.17, 7.6], [6.4, 3.75, 2.21], [7.27, 5.61, 9.9], [2.89, 0.59, 10.54], [2.51, 7.13, 0.33], [6.56, 0.39, 0.08], [8.02, 3.13, 5.4], [5.41, 7.33, 2.73], [3.86, 2.39, 3.4], [11.07, 7.94, 2.54], [5.44, 3.13, 10.58]], "Te": [[2.15, 0.74, 5.89], [9.52, 2.27, 0.62], [0.06, 8.98, 9.66], [0.98, 2.94, 8.45], [2.63, 5.52, 3.72], [10.07, 0.63, 4.22], [8.01, 11.23, 6.73], [5.1, 2.71, 6.99], [5.27, 9.0, 10.89], [1.82, 10.02, 1.71], [8.27, 8.08, 0.36], [0.55, 9.01, 5.88], [6.16, 7.36, 6.08], [3.81, 5.66, 8.66], [11.29, 5.29, 11.36], [8.72, 2.76, 8.74], [8.88, 5.84, 3.84], [5.4, 10.83, 3.3]], "Ti": [[0.07, 5.13, 5.5], [0.49, 2.88, 2.72]]}}, "density": {"method": "The volume that VASP's r²SCAN+rVV10 gave after the learned potential's quench.", "known_error": "It was 4% from the measured density (root mean square) in 45 oxide glasses and dense films.", "g_per_cm3": 6.29}, "thermal_conductivity": {"method": "Calculated by the harmonic theory of Allen and Feldman, in r²SCAN+rVV10 without spin, by our plane-wave PAW DFT code. That relaxed the cell's atoms again at its volume, to 0.003 eV/Å, and found its force constants by perturbation theory, at 500 eV and Γ. They were interpolated to 4×4×4 wavevectors, with the long-ranged forces of the Born charges. A mode's diffusivity sums its couplings to the others by the heat flux, and we gave that sum's delta function a Gaussian's standard deviation of 1 meV, which is four spacings of the lower half of the modes. The modes have Bose–Einstein statistics, and the structure is frozen at every temperature. Anharmonicity, the long free paths of sound waves, any electrons' heat and a film's interfaces are left out.", "known_error": "It usually reads low, and it failed its check on films. For about 55 bulk oxide glasses at room temperature, it gave a median 0.8 of the measured value, and 0.65 to 1.1 for eight in ten. About a quarter of those were measured as diffusivities, which we multiplied by our own heat capacities. For 19 oxide and nitride films the median was 0.8 too, but that range was 0.5 to 1.6, and it predicted the changes between one laboratory's films no better than assuming none. In–Zn and In–Ga–Zn oxides read 0.45 to 0.75, and no oxide of Hf or Zr could be checked. Other temperatures are nearly unchecked, and the cold values can be much lower still, as Si₃N₄'s was at 100 K.", "at_300_k_w_per_m_k": 0.588, "along_x_y_and_z_at_300_k_w_per_m_k": [0.642, 0.576, 0.547], "by_temperature_w_per_m_k": {"100 K": 0.317, "150 K": 0.419, "200 K": 0.494, "250 K": 0.548, "300 K": 0.588, "400 K": 0.64, "500 K": 0.67, "600 K": 0.688}}, "dielectric_response": {"method": "Perturbation theory in r²SCAN+rVV10 by our DFT code, on a shifted 2×2×2 mesh, with the ions' part from the harmonic modes at Γ. One soft mode can dominate that part in a cell.", "known_error": "These weren't themselves checked against measurements. In 356 oxide cells both constants were a median 2% above those of a method in VASP, whose static constant erred by about 25% against measured oxides. That one was 1.6 to 1.8 times too high for five of nine films with much La or Zr, and only 0.4 to 0.6 of the four highest measured constants, those of Nb₂O₅, SrTa₂O₆, LaLuO₃ and a bismuth borate.", "electronic_dielectric_constant": 4.51, "static_dielectric_constant": 24.3, "mean_born_charges_e": {"O": -2.36, "Ta": 6.45, "Te": 4.33, "Ti": 4.83}}, "run_times": ["r²SCAN+rVV10 relaxation, perturbation theory with a field and Allen–Feldman sums in our DFT code (102 atoms): 720 s on 16 vCPUs (AMD EPYC)."]}